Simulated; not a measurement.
{"formula": "YbAmO4", "space_group": "R-3m", "property": "Bader charges", "method": {"name": "r²SCAN, with Bader's analysis of the density", "program": "our DFT code", "known_error": "In our tests on over 100 crystals, our DFT code's and VASP's mean charges of an element differed by 0.01 e in the median, and by about 0.3 e at most, in perchlorates, where our DFT code's match a calculation with all the electrons."}, "notes": ["Sites are numbered by element in the order of the structure's list, and are given only where an element's atoms differ by 0.05 e or more.", "A Bader charge is not an oxidation state: in a salt it's usually smaller, and in an alloy it also counts how the atoms share the space.", "Our own script averages the atoms' charges, and gives any maximum of the density on a bond between two like atoms of a non-metal or metalloid to those atoms.", "Electrons between the atoms, as in an electride, count as an atom's unless the density has a maximum there.", "The values leave out spin–orbit coupling.", "The remaining notes are on the crystal's structure and ground state.", "Nearly all the compounds of Am from which the hull is built are copies of like elements' compounds, so a missing competing phase is likelier than usual.", "r²SCAN binds trivalent Yb too weakly, by about 0.6 eV for each Yb atom beyond its usual error, and divalent YbCl₂ by 0.4, in our tests against measurement. It also puts Yb's filled 4f levels too high, which narrows the gap of a compound of divalent Yb or closes it.", "A partly filled 5f shell has several states in r²SCAN, and a calculation can end in one that is up to 0.1 eV per atom above the lowest, with another gap and another ranking of the magnetic orders. In our tests against measurement, r²SCAN bound trivalent americium too weakly, by about 0.8 eV for each Am atom, and tetravalent by 0.4. So it can make americium divalent where it really isn't.", "The ground state's moments on americium are the spins alone, without the orbital moments that spin–orbit coupling brings. In trivalent americium, the usual kind, the orbital moment cancels the spin, so americium may really have no moment.", "r²SCAN can give a metal moments that are too large, or that the real one lacks, and can choose the wrong order."], "caution": "The crystal's structure or ground state is in some doubt; see the notes after the results.", "structure": {"cell": {"a": 3.789, "c": 17.837}, "sites": [["Yb", "3a", 0, 0, 0], ["Am", "3b", 0, 0, 0.5], ["O", "6c", 0, 0, 0.1299], ["O", "6c", 0, 0, 0.3793]], "relaxed_in": "r²SCAN", "starting_structure": "a guess, made by putting other elements into another crystal's structure, with its cell estimated from like compounds, by learned potentials and a fit to DFT's volumes"}, "values": {"mean_charges_e": {"Yb": 2.19, "Am": 2.47, "O": -1.16}, "charges_of_unlike_sites_e": {"O1": -1.12, "O2": -1.21}, "mean_basin_volumes_Å3": {"Yb": 11.8, "Am": 13.9, "O": 12.0}}, "ground_state": {"method": "r²SCAN", "program": "our DFT code", "energy_above_hull_meV_per_atom": 0, "magnetic_order": "ferrimagnetic"}, "notes_on_the_results": {"notes": ["The remaining notes are on the crystal's structure and ground state.", "Two compounds that might be among its lowest competing phases, Yb₅Am₅O₁₉ (structure by analogy, space group P1, with 29 atoms in its primitive cell) and Yb₅Am₅O₁₉ (structure by analogy, space group Cm, with 29 atoms in its primitive cell), went uncalculated, so the energy above the hull may be too low.", "r²SCAN puts the filled 5f levels of americium too high and the empty ones too low, which can close a gap, and then makes its magnetic order unreliable. Such salts are usually insulators, so the real crystal may well have a gap."]}, "run_times": {"this_property": ["Our DFT code, r²SCAN single point with Bader charges (6 atoms, 1,323 k-points, spin-polarised): 1.8 min on 4 vCPUs (Intel Xeon)."]}}